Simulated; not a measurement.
{"formula": "Sc2O3", "space_group": "Ia-3", "property": "an insulator's optical gap, which is its quasiparticle gap less the exciton's binding", "method": {"name": "G₀W₀ with the Bethe–Salpeter equation, starting from the crystal as relaxed in r²SCAN", "program": "dft", "as_run": ["Optical gap by G₀W₀ and the Bethe–Salpeter equation, in the DFT code, from r²SCAN's states on its structure from r²SCAN. Spin–orbit coupling, phonons and the ions' screening are left out."], "by_quantity": ["optical gap: G₀W₀ and the Bethe–Salpeter equation, for the lowest exciton, which may be dark or indirect"], "in_general": "The lowest singlet exciton's binding energy is taken off G₀W₀'s gap from r²SCAN, which copper can make 1 eV too low. Spin–orbit coupling, phonons and the ions' screening are left out. The result missed 45 measured optical gaps above 3 eV by 0.4 eV on average, against HSE06's 0.8. It was 0.3 eV too high in d⁰ and f⁰ oxides under 5 eV, probably partly because our basis is incomplete, and averaged 0.3 too low above 5 eV. The DFT code calculates the quasiparticle levels and solves the equation. Our own scripts extrapolate both in k-points and basis, subtract the binding from the gap, and use the Wannier–Mott formula for an exciton that is too wide.", "caveats": ["No parameter was fitted to measurement, but r²SCAN is G₀W₀'s usual start here because it came nearest to measured gaps in tests, which may have included this crystal."]}, "notes": ["Optical gap by G₀W₀ and the Bethe–Salpeter equation, in the DFT code, from r²SCAN's states on its structure from r²SCAN. Spin–orbit coupling, phonons and the ions' screening are left out."], "values": {"optical_gap_by_G₀W₀_and_the_Bethe–Salpeter_equation_in_eV": 5.97, "energy_of_the_lowest_direct_exciton_by_G₀W₀_and_the_Bethe–Salpeter_equation_in_eV": 5.97, "excess_of_the_least_direct_gap_over_the_band_gap_by_G₀W₀_before_the_exciton_in_eV": 0, "binding_energy_of_the_exciton_that_the_optical_gap_counts_in_eV": 0.54, "band_gap_by_G₀W₀_before_the_exciton_in_eV": 6.51, "is_found_to_have_a_dark_or_weak_lowest_exciton_with_no_bright_line_within_0.4_eV_(counted_as_no_if_its_brightness_isn't_calculated)": false}, "structure": {"cell": {"a": 9.836}, "sites": [["Sc", "8a", 0, 0, 0], ["Sc", "24d", 0.2859, 0, 0.25], ["O", "48e", 0.0955, 0.1415, 0.6311]], "relaxed_in": "r²SCAN", "starting_structure": "a measured one from the Crystallography Open Database"}, "notes_on_the_results": {"notes": ["Band gap by G₀W₀: 6.51 eV, direct, at Γ. Other k-points, in another valley or along a flat band, lie so near an edge in energy that whether the gap is direct is too close to tell. Taken at face value, the valence band is 0.01 eV lower at a point near k = (0.4, 0, 0) than at Γ. Here k is in the reciprocal axes of the conventional cell.", "On r²SCAN's bands, all moved by one shift, the equation binds the lowest singlet exciton by 0.55 eV below the least direct gap, with an electronic permittivity of 3.97 in the random-phase approximation, after numerical corrections to the 0.50 and 0.47 eV that meshes of 27 and 64 k-points give. On G₀W₀'s own levels, by a run on a coarse mesh, that becomes 0.54 eV.", "The lowest singlet (3 states alike) is dark, with an oscillator strength under 0.0001 per nm³. It sets the optical gap all the same, since it can still absorb a little, by itself or with a phonon. The first bright line lies about 273 meV above it.", "Optical gap: 5.97 eV, with a numerical error of about 0.09 eV."], "on_the_method": {"uncertainty_of_the_calculation": {"optical gap": "0.09 eV"}}}, "run_times": {"this_calculation": ["G₀W₀@r²SCAN quasiparticle energies with their ground state, 3 runs (40 atoms): from 3.5 min (1 k-point, 2,450 bands, 165 eV screening cutoff) to 14 min (16 k-points, 1,240 bands, 100 eV screening cutoff) on 16 vCPUs, summing to 29 min.", "G₀W₀@r²SCAN quasiparticle energies with their ground state, 2 runs (40 atoms, 1 k-point): 1.7 min (1,240 bands, 100 eV screening cutoff) and 3.6 min (1,322 bands, 105 eV screening cutoff) on 4 vCPUs (AMD EPYC).", "G₀W₀@r²SCAN quasiparticle energies with their ground state (40 atoms, 1 k-point, 4,689 bands, 260 eV screening cutoff): 7.9 min on 60 vCPUs (AMD EPYC).", "r²SCAN single point with band energies (40 atoms, 3×3×3 k-mesh, bands at 1 k-point): 9 s on 4 vCPUs (AMD EPYC).", "r²SCAN single point with band energies, 2 runs (40 atoms, 5×5×5 k-mesh): 6 s (bands at 4 k-points) and 20 s (bands at 53 k-points) on 16 vCPUs (AMD EPYC).", "r²SCAN DFPT permittivity and Born charges with their ground state (40 atoms, 3×3×3 k-mesh): 52 s on 16 vCPUs (AMD EPYC).", "BSE@r²SCAN singlet and triplet excitons with their ground state and RPA screening, 3 runs (40 atoms, 54 valence and 10 conduction bands, 382 empty bands in the screening, 50 eV screening cutoff): from 3.0 min (3×3×3 k-mesh) to 4.5 min (4×4×4 k-mesh) on 16 vCPUs, summing to 11 min.", "BSE@r²SCAN singlet and triplet excitons with their ground state and RPA screening (40 atoms, 3×3×3 k-mesh, 72 valence and 39 conduction bands, 1,247 empty bands in the screening, 110 eV screening cutoff): 11 min on 32 vCPUs (Intel Xeon).", "BSE@G₀W₀@r²SCAN singlet exciton with its quasiparticle energies and ground state (40 atoms, 3×3×3 k-mesh, 54 valence and 10 conduction bands, 1,080 empty bands in the screening, 100 eV screening cutoff): 42 min on 16 vCPUs (Intel Xeon).", "Together these used 36 vCPU-hours."]}}